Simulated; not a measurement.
{"material": "amorphous SiO₂/largely crystalline HfO₂ with an oxide layer of 75% Ti and 25% Mg", "family": "dipole layers between amorphous silica and largely crystalline hafnia", "design": {"dopant": "Mg", "codopant": "Ti", "share": 75}, "added_cations_1e14_per_cm2": {"Mg": 1.81, "Ti": 5.44}, "method": "Learned potentials made this structure. NEP89 quenched the two films, and PET-MAD relaxed them, and then, with every mass set to 25 u, melted the middle of the stack at 5000 K, held it at 3200 K for 4.5 ps, cooled it to 1400 K in 9 ps and then to 100 K, and relaxed it. r²SCAN at 500 eV (PAW, Γ point, dipole correction) then relaxed it for up to 12 steps, towards 0.12 eV/Å. Atoms tagged 0 stayed where the potentials put them, and those tagged 2 moved as one body. The undoped stacks' and crystalline oxides' values were calculated beforehand in the DFT code, with the same PAW files. A threshold shift is the vacuum step of a blank, which is the same stack with a layer of HfO₂, less this stack's.", "check_against_measurements": "This method missed its check: for six elements, differences between mean shifts were 0.32 V off, where 0.25 was allowed and predicting no change gives 0.44. That supports a large change's direction, and not its size. The other quantities are unchecked. Measured with Ti alone, in other stacks: about +0.25 V for 1 nm of its oxide (Maeng et al., Applied Physics Letters 96, 082905, 2010).", "limits": "There is no silicon channel, gate metal or fixed charge, and the layer was put at the interface by hand. The potentials have no explicit long-range electrostatics. PET-MAD's energies favour large dipoles more than r²SCAN's do, so it probably exaggerates differences between layers. The slab's free faces can set its gap. The melt's height is fixed by an assumed volume for each oxide, which the added thickness mostly repeats.", "note": "This is one small glass. Its step scatters from glass to glass by 0.6 to 1.2 V, depending on the layer, so only the mean of many is a prediction. A state's shares are as the DFT code divides it among the atoms, and another division would give other shares.", "zero_of_the_shifts": "The blank only adds HfO₂ to HfO₂, which should shift nothing, yet its vacuum step lies 0.26 ± 0.05 V from that of the stack with no layer, for an unknown cause. So the zero of these shifts is unsure by about that much, and those from the blank were mostly more negative than the measured ones. This layer's mean shift is negative from the blank and positive from the stack with no layer, so the calculation doesn't show which way it moves a threshold.", "threshold_shift_of_all_cells_V": {"mean": -0.209, "standard_error": 0.064, "cells": 125, "mean_from_the_stack_with_no_layer": 0.057}, "r2SCAN": {"vacuum_step_hafnia_less_silica_eV": -1.495, "slab_gap_eV": 3.224, "highest_filled_state_shares": {"Si": 0.0, "O": 0.95, "Hf": 0.05, "Ti": 0.0, "Mg": 0.0}, "lowest_empty_state_shares": {"Si": 0.01, "O": 0.2, "Hf": 0.02, "Ti": 0.77, "Mg": 0.0}, "threshold_shift_V": -0.437, "largest_force_left_eV_per_angstrom": 0.078, "dopants": {"Mg": {"effective_coordination_number": 4.83, "oxygen_bond_angstrom": 2.032, "share_of_its_oxygens_on_Si": 0.3, "share_of_its_oxygens_on_Hf": 0.7}, "Ti": {"effective_coordination_number": 4.0, "oxygen_bond_angstrom": 1.85, "share_of_its_oxygens_on_Si": 0.23, "share_of_its_oxygens_on_Hf": 0.68}}, "Si_O_Si_bridges": 42, "oxygens_on_one_Si": 12, "O_O_bonds": 0}, "structure_from_the_learned_potentials": {"cell_angstrom": [10.5, 10.5, 29.0], "elements": "Si O O O O Si Si O O O Si O Si O O Si Si O Si Si O O O O O O O Si O O Si O O O O O O O Si O Si Si O O Si O Si O O O O Si O O O O Si O O O Si O O Si O O Si O O Si Si Si O Hf Hf O O O O O O O O Hf O Hf O O O O O Hf O Hf O Hf O O O O O Hf Hf O O Hf Hf O O O O O Hf Hf O O O O Hf Hf O O O O Hf Hf O O O O Hf Hf O O Hf Hf O Hf Hf O O O Hf O O O O O O O O O Ti Ti Ti O Ti Mg Mg O Ti Ti O O O O", "tags": "0000010110110111001010101011001011000011011001010110110111100001101001002212221211111122212121211221211122121112221111221221121112222221122122111111111111111111111111", "positions_angstrom": [[2.89, 8.423, 5.997], [7.888, 6.806, 6.346], [8.286, 2.009, 7.324], [9.665, 8.575, 5.849], [4.387, 8.602, 5.422], [3.324, 3.581, 15.55], [6.776, 9.222, 8.879], [4.148, 3.479, 9.879], [0.428, 4.007, 13.472], [8.072, 8.752, 8.015], [9.204, 10.467, 12.276], [10.499, 5.108, 10.9], [1.938, 3.24, 7.064], [7.008, 0.062, 9.753], [5.126, 7.762, 13.327], [9.199, 5.654, 10.116], [1.843, 8.073, 8.538], [3.144, 2.26, 6.585], [7.884, 7.799, 11.288], [1.388, 6.0, 6.539], [5.944, 2.067, 10.827], [4.971, 0.527, 5.832], [5.264, 0.751, 16.63], [1.742, 9.541, 5.64], [7.93, 4.843, 10.696], [8.966, 5.626, 8.534], [9.155, 7.224, 10.502], [7.211, 4.97, 12.132], [0.643, 9.047, 7.997], [0.4, 2.81, 6.76], [0.418, 1.329, 10.339], [2.182, 4.626, 6.301], [1.158, 7.808, 12.847], [3.336, 4.729, 14.427], [7.006, 9.18, 5.587], [5.868, 2.868, 6.276], [1.496, 6.551, 8.071], [10.315, 5.756, 6.242], [2.334, 7.907, 11.708], [6.719, 8.129, 10.162], [8.16, 8.385, 6.421], [6.575, 0.649, 11.211], [10.359, 2.564, 11.266], [10.125, 0.452, 6.37], [8.85, 5.644, 6.91], [2.045, 1.526, 10.254], [0.329, 9.528, 6.459], [1.93, 8.163, 10.134], [4.987, 1.571, 8.336], [9.62, 0.591, 13.712], [3.14, 6.524, 11.834], [9.874, 1.693, 7.341], [10.37, 0.023, 11.146], [5.686, 10.186, 12.125], [2.157, 7.042, 5.562], [3.294, 9.171, 12.094], [4.614, 9.298, 13.034], [2.138, 3.835, 11.405], [8.419, 9.057, 12.16], [5.635, 9.435, 7.752], [4.702, 1.822, 6.743], [6.578, 3.609, 8.638], [3.113, 8.473, 7.614], [0.579, 3.923, 11.849], [10.208, 5.625, 15.753], [1.97, 3.516, 8.649], [2.613, 3.073, 10.06], [10.328, 1.296, 8.826], [8.047, 4.34, 6.446], [5.47, 2.701, 9.423], [7.188, 3.207, 7.168], [5.518, 9.542, 6.139], [3.46, 2.164, 21.75], [10.459, 0.693, 23.143], [3.395, 10.245, 19.488], [6.955, 2.163, 21.755], [5.204, 4.651, 23.52], [5.21, 7.092, 23.571], [5.107, 0.78, 19.672], [5.211, 9.9, 23.516], [3.34, 1.498, 17.984], [5.632, 4.798, 11.969], [6.575, 9.106, 17.661], [5.296, 2.236, 18.173], [7.05, 3.771, 17.562], [1.358, 2.114, 18.204], [10.456, 4.691, 21.563], [10.454, 7.414, 21.758], [10.464, 9.942, 21.559], [3.454, 8.944, 17.885], [1.712, 9.897, 23.514], [6.823, 10.084, 19.469], [3.456, 4.692, 21.565], [10.491, 4.748, 19.414], [10.457, 2.166, 21.757], [7.096, 4.766, 19.448], [8.637, 9.169, 19.894], [3.457, 7.412, 21.761], [8.705, 4.651, 23.519], [7.917, 3.892, 13.115], [6.962, 7.41, 21.752], [5.95, 5.394, 16.481], [9.347, 7.002, 16.899], [9.956, 1.16, 18.646], [1.711, 1.839, 23.567], [3.46, 0.693, 23.142], [4.422, 5.794, 13.141], [8.703, 7.095, 23.578], [5.974, 5.53, 14.538], [3.381, 2.096, 14.94], [8.905, 5.945, 18.648], [3.463, 9.937, 21.56], [6.958, 5.944, 23.147], [8.706, 3.281, 22.045], [5.507, 3.524, 19.762], [9.263, 2.859, 15.434], [9.909, 8.381, 15.347], [1.862, 3.648, 16.311], [6.956, 0.695, 23.146], [8.707, 8.531, 22.043], [6.041, 6.255, 18.569], [1.705, 4.647, 23.519], [8.711, 9.904, 23.511], [5.208, 8.713, 19.868], [3.24, 0.395, 15.869], [1.707, 8.528, 22.043], [1.755, 8.704, 19.871], [8.726, 3.59, 19.897], [1.644, 0.69, 19.667], [5.205, 1.844, 23.573], [5.206, 3.283, 22.045], [5.21, 8.529, 22.044], [1.701, 7.089, 23.573], [6.958, 9.94, 21.562], [10.452, 5.943, 23.149], [8.684, 2.266, 17.502], [1.48, 3.429, 19.816], [1.708, 3.281, 22.043], [3.454, 5.942, 23.15], [10.31, 3.547, 17.703], [8.705, 1.844, 23.572], [6.958, 4.688, 21.564], [10.498, 9.897, 19.473], [1.273, 6.156, 18.712], [7.056, 9.215, 14.807], [7.978, 1.071, 11.988], [7.184, 1.351, 18.536], [7.488, 6.65, 12.448], [1.814, 7.304, 16.258], [6.95, 1.599, 14.597], [8.571, 0.52, 16.435], [7.582, 6.678, 16.195], [6.851, 0.03, 15.839], [1.087, 8.071, 14.71], [5.241, 7.909, 18.011], [1.74, 9.684, 14.88], [1.761, 7.719, 18.028], [10.31, 10.44, 15.539], [6.857, 7.356, 14.364], [4.74, 6.986, 16.557], [8.329, 2.237, 13.84], [0.25, 4.016, 15.356], [0.046, 8.524, 17.934], [4.537, 3.785, 16.674], [1.247, 0.875, 16.593], [4.345, 10.018, 14.436]]}, "structure_after_r2SCAN": {"cell_angstrom": [10.5, 10.5, 29.0], "elements": "Si O O O O Si Si O O O Si O Si O O Si Si O Si Si O O O O O O O Si O O Si O O O O O O O Si O Si Si O O Si O Si O O O O Si O O O O Si O O O Si O O Si O O Si O O Si Si Si O Hf Hf O O O O O O O O Hf O Hf O O O O O Hf O Hf O Hf O O O O O Hf Hf O O Hf Hf O O O O O Hf Hf O O O O Hf Hf O O O O Hf Hf O O O O Hf Hf O O Hf Hf O Hf Hf O O O Hf O O O O O O O O O Ti Ti Ti O Ti Mg Mg O Ti Ti O O O O", "tags": "0000010110110111001010101011001011000011011001010110110111100001101001002212221211111122212121211221211122121112221111221221121112222221122122111111111111111111111111", "positions_angstrom": [[2.89, 8.423, 5.997], [7.888, 6.806, 6.346], [8.286, 2.009, 7.324], [9.665, 8.575, 5.849], [4.387, 8.602, 5.422], [3.194, 3.81, 15.32], [6.776, 9.222, 8.879], [4.144, 3.536, 9.833], [0.37, 4.167, 13.379], [8.072, 8.752, 8.015], [9.185, 10.574, 12.222], [10.571, 5.202, 10.814], [1.938, 3.24, 7.064], [7.024, 0.09, 9.707], [5.06, 7.916, 13.187], [9.242, 5.741, 10.09], [1.843, 8.073, 8.538], [3.144, 2.26, 6.585], [7.923, 7.884, 11.235], [1.388, 6.0, 6.539], [5.912, 2.121, 10.802], [4.971, 0.527, 5.832], [5.142, 1.059, 16.43], [1.742, 9.541, 5.64], [7.981, 4.938, 10.676], [8.966, 5.626, 8.534], [9.197, 7.316, 10.456], [7.185, 5.108, 12.055], [0.643, 9.047, 7.997], [0.4, 2.81, 6.76], [0.439, 1.382, 10.322], [2.182, 4.626, 6.301], [1.076, 7.911, 12.709], [3.245, 4.959, 14.208], [7.006, 9.18, 5.587], [5.868, 2.868, 6.276], [1.496, 6.551, 8.071], [10.315, 5.756, 6.242], [2.286, 8.05, 11.632], [6.712, 8.153, 10.154], [8.16, 8.385, 6.421], [6.566, 0.711, 11.134], [10.376, 2.652, 11.202], [10.125, 0.452, 6.37], [8.85, 5.644, 6.91], [2.067, 1.557, 10.265], [0.329, 9.528, 6.459], [1.867, 8.302, 10.095], [4.987, 1.571, 8.336], [9.566, 0.764, 13.628], [3.106, 6.678, 11.668], [9.874, 1.693, 7.341], [10.387, 0.092, 11.142], [5.643, 10.272, 12.024], [2.157, 7.042, 5.562], [3.203, 9.331, 12.04], [4.546, 9.452, 12.939], [2.166, 3.888, 11.394], [8.414, 9.155, 12.107], [5.635, 9.435, 7.752], [4.702, 1.822, 6.743], [6.578, 3.609, 8.638], [3.113, 8.473, 7.614], [0.595, 4.013, 11.779], [10.014, 5.9, 15.54], [1.97, 3.516, 8.649], [2.626, 3.101, 10.056], [10.328, 1.296, 8.826], [8.047, 4.34, 6.446], [5.448, 2.734, 9.396], [7.188, 3.207, 7.168], [5.518, 9.542, 6.139], [3.306, 2.554, 21.436], [10.305, 1.084, 22.829], [3.256, 10.622, 19.187], [6.801, 2.554, 21.44], [5.05, 5.041, 23.205], [5.056, 7.482, 23.256], [4.976, 1.128, 19.421], [5.057, 10.291, 23.202], [3.212, 1.837, 17.75], [5.622, 4.952, 11.783], [6.436, 9.417, 17.362], [5.164, 2.572, 17.918], [6.917, 4.114, 17.295], [1.239, 2.468, 17.941], [10.302, 5.082, 21.248], [10.3, 7.805, 21.443], [10.31, 10.333, 21.244], [3.301, 9.351, 17.524], [1.558, 10.288, 23.2], [6.667, 10.419, 19.168], [3.303, 5.082, 21.25], [10.335, 5.102, 19.13], [10.303, 2.556, 21.442], [6.954, 5.134, 19.16], [8.493, 9.539, 19.58], [3.303, 7.803, 21.446], [8.551, 5.041, 23.204], [7.856, 4.029, 13.044], [6.808, 7.801, 21.437], [5.78, 5.677, 16.246], [9.182, 7.323, 16.639], [9.822, 1.545, 18.412], [1.557, 2.23, 23.252], [3.306, 1.084, 22.827], [4.395, 5.948, 12.936], [8.549, 7.486, 23.263], [5.934, 5.719, 14.33], [3.23, 2.316, 14.747], [8.756, 6.305, 18.405], [3.309, 10.328, 21.245], [6.804, 6.335, 22.832], [8.552, 3.671, 21.731], [5.354, 3.9, 19.473], [9.158, 3.061, 15.268], [9.774, 8.639, 15.098], [1.754, 3.917, 16.118], [6.802, 1.086, 22.831], [8.553, 8.921, 21.728], [5.877, 6.616, 18.306], [1.551, 5.038, 23.204], [8.557, 10.294, 23.196], [5.031, 9.069, 19.545], [3.13, 0.613, 15.702], [1.553, 8.919, 21.728], [1.628, 9.076, 19.551], [8.575, 3.935, 19.587], [1.505, 1.054, 19.419], [5.051, 2.234, 23.258], [5.052, 3.673, 21.73], [5.056, 8.919, 21.729], [1.547, 7.48, 23.258], [6.804, 10.331, 21.247], [10.299, 6.334, 22.834], [8.538, 2.591, 17.274], [1.335, 3.804, 19.524], [1.554, 3.672, 21.728], [3.3, 6.333, 22.836], [10.176, 3.902, 17.411], [8.551, 2.234, 23.258], [6.804, 5.079, 21.249], [10.36, 10.272, 19.167], [1.107, 6.526, 18.483], [6.992, 9.464, 14.593], [7.964, 1.161, 11.888], [7.043, 1.689, 18.29], [7.501, 6.763, 12.392], [1.684, 7.537, 16.036], [6.801, 1.816, 14.398], [8.424, 0.772, 16.26], [7.417, 6.978, 15.988], [6.72, 0.267, 15.64], [0.975, 8.324, 14.516], [5.079, 8.24, 17.701], [1.632, 9.933, 14.68], [1.608, 8.065, 17.77], [10.198, 10.658, 15.427], [6.793, 7.598, 14.171], [4.58, 7.287, 16.269], [8.25, 2.372, 13.706], [0.097, 4.28, 15.234], [-0.096, 8.882, 17.63], [4.398, 4.06, 16.436], [1.128, 1.101, 16.439], [4.287, 10.187, 14.336]]}, "run_times": ["melt and quench of 2 cells with the learned potential PET-MAD, 64 runs (166 atoms): 2,293 to 5,733 s each on 4 vCPUs (AMD EPYC, Intel Xeon).", "r²SCAN relaxation, 127 runs (166 atoms): 90 to 1,188 s each on 16 vCPUs (AMD EPYC, Intel Xeon).", "HSE06 single point, 4 runs (166 atoms): 429 to 590 s each on 16 vCPUs (AMD EPYC)."]}